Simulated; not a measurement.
{"title": "Selective deposition: MoOCl₄ [tetrachlorooxomolybdenum] on a layer of the inhibitor SiMe₂(NMe₂)₂ [bis(dimethylamino)dimethylsilane] on bare TiN(100)", "layer": {"each_molecule_binds_by": "SiMe₂(NMe₂)₂ → SiC₄H₁₂N* + C₂H₆N*", "molecules_in_the_full_cell": 2, "molecules_per_nm2": 1.1, "note": "The layer is taken as given here, whether or not it would form and last at a process's temperature."}, "notation": "A star marks what is bound to the surface, and an inhibitor's group is written as its formula in square brackets.", "series": [{"series": "Selective deposition: MoOCl₄ [tetrachlorooxomolybdenum] on a layer of SiMe₂(NMe₂)₂ [bis(dimethylamino)dimethylsilane] on each surface", "what_changes": "the surface"}, {"series": "Selective deposition: each precursor on a layer of SiMe₂(NMe₂)₂ [bis(dimethylamino)dimethylsilane] on bare TiN(100)", "what_changes": "the precursor"}, {"series": "Selective deposition: MoOCl₄ [tetrachlorooxomolybdenum] on a layer of each inhibitor on bare TiN(100)", "what_changes": "the inhibitor"}], "method": {"slab": "The slab was cut from the bulk crystal, with 4 atomic layers. The lowest 2 are held at the bulk's places. Its pattern was then repeated in a wider cell. Learned potentials proposed the layer's packing. For this record DFT relaxed all but the 80 held atoms of the slab's 214 (Ti₈₀Si₂C₁₂H₃₆N₈₄), in a periodic cell of 13.36 by 13.36 Å at 90° (1.78 nm²) that is 25 Å high. Those atoms and that height are the full layer's.", "dft": "Plane-wave PAW DFT, with a cutoff of 540 eV (around which the plane waves fade out), a 2×2 mesh of k-points shifted from Γ by 0.5 and 0.5 of a step, Gaussian smearing of 0.2 eV and a dipole correction. Each gas is one molecule in a box, at the same cutoff. Structures were converged on r²SCAN+rVV10's own forces, to 0.05 eV/Å, or at worst 0.1, unless a doubt says otherwise, by our optimiser, in which a learned potential only chooses the next point. Each energy is then a single point with a search for lower electronic states, magnetic ones included. The values in optB88-vdW and rev-vdW-DF2 are such single points on r²SCAN+rVV10's structures, and not those methods' own minima or saddles.", "search": "The structures were proposed by the potential PET-MAD (PET-MAD-S 1.6, learned from r²SCAN without spin), with D3(BJ) added. For binding, the whole precursor was dropped on the layer from up to 28 starts, and the lowest were briefly annealed with the layer. A reaction's own start counts as bound too, unless the potential's way in to it has a hump that would hinder it. A lower start behind such a hump is noted, or listed as a reaction if it binds by over 1.8 eV. Each search's energies count from the lowest, in DFT, of a few forms of the layer alone, among them any lower one that it had itself made. These reactions were searched, unless a note says otherwise: the sort that is fastest on the clean face and up to two others, at the roomiest places that the layer leaves, and the likeliest of a few sorts of attack on the inhibitor. For each, the precursor was lowered into the layer from up to 28 starts, held with its bonds half made, and annealed. The lowest structures were climbed to saddles, or scanned along those bonds. Where the top was low, the precursor was also drawn back out by stages, to look for a higher point on its way in. DFT then converged the best path's top and its products, but didn't follow the path between them. A saddle has a negative curvature in DFT along the reacting bonds, and may have soft unstable motions besides. Where none was reached, the top is a structure that springs held, without the springs' energy, which can lie above or below the true saddle. Where the way in has a top too, the values are for the one whose free energy at 500 K is estimated to be higher, and each rate takes whichever is higher by its own method and temperature. A second learned potential also annealed some of the best structures, and its structure is used where DFT found that clearly lower. A lower pose or path, or another reaction altogether, may exist.", "warnings": "The optimiser's points go through the program's interface for dynamics, which can warn of a trajectory's energy whenever the search jumps to an unrelated structure. A real change of electronic state at a given structure shows against its single point, and is then listed as a doubt.", "states": "All of these are r²SCAN+rVV10's, unless a key names another method. An atom's number is its place in the cell, and a bonded neighbour is any atom within about 1.3 times the sum of the covalent radii, which at a saddle can be a mere contact. Energies count from the surface before the step, with any arriving gas far away. Atoms' moments are Hirshfeld's. The dipole is the whole cell's, and is positive where its positive end is on top. The room above a site is the mean distance to the inhibitors' nearest heavy atom from points 1.5, 3 and 4.5 Å above it, each counted up to 6 Å. Positions are those of the precursor and the atoms that hold it, with the vacuum along +z.", "rates": "Rates are by transition-state theory, from each named method's energies on r²SCAN+rVV10's structures, with a value for each temperature. The spread is the range of the methods' logarithms. rev-vdW-DF2 and optB88-vdW are close kin, so their agreement shows little. Gases are ideal, with their translation, rigid rotation, symmetry number and spin. Vibrations from the clean face are r²SCAN+rVV10's harmonic ones for the same sort of state without the inhibitor, so they leave out any entropy that crowding takes. Estimated vibrations come from a rule of ours, which turns a gas's rigid motions into soft vibrations and is fitted to calculated ones, so their prefactors are only typical ones. On 919 calculated states, most of them outside that fit, it misses the free energy's thermal part by 12% on average (about 13-fold in a rate at 280 °C), and by far more with bulky ligands, so it's shifted to match a like calculated state where there is one. Every site is taken to cover 0.2 nm², to match the calculated one, to ignore its neighbours and to trap each molecule that strikes it while it's empty. Desorption follows from that by detailed balance. “At once” marks a constant over kT/h, about 10¹³ s⁻¹, where this theory fails and no spread is given. A reaction's rate is how fast an unreacted site is converted for good, if that were its only reaction. A product can fall back until its by-product leaves, or until a further step uses it up, which is assumed to take a second. Only the time that a site spends unreacted is counted, so a rate can exceed that step's. The rate includes the wait for a molecule, so it can't exceed the collisions, and methods that all reach that limit may still differ on the barrier. Tunnelling, other conformers and a weakly bound molecule's free gliding are left out, so the spread isn't the whole error. These are single steps on an ideal face, and not rates of growth."}, "known_errors": ["This method's transition states missed our check against measurements: r²SCAN+rVV10 put 18 of 19, mostly of small molecules on silicon and metals, lower against the gas than experiments do, and was off by 0.38 eV on average (76% of their mean size, or 3.7 decades in a rate at 250 °C), and rev-vdW-DF2 by 0.30 eV (59%). A second check judged r²SCAN+rVV10's mean errors by pass marks that we fixed beforehand. Its measurements are mostly of small molecules, and its desorptions mostly of weakly bound ones, near 200 K. The 55 free-energy barriers to desorption from metals were 22% off, mostly too high, which passes, but is no better than guessing one value for all (rev-vdW-DF2 was 30% off, mostly too low, and misses). Without Au and Ag r²SCAN+rVV10's error is 32%, which would miss. The 31 on bare oxides and graphite were 18% off, which passes (rev-vdW-DF2 was 29% off, and misses). The 20 prefactors of desorption were 1.5 decades off, mostly too high, which only just passes, but is no better than guessing one value for all. The 16 free-energy barriers to a first reaction on metals were 26% off, mostly too low, which misses (rev-vdW-DF2 was 26% off, mostly too low, and misses). The 14 free-energy barriers to a layer's decomposition on metals were 51% off, mostly too high, which misses, and is no better than guessing one value for all (rev-vdW-DF2 was 50% off, and misses). The worst was four times too high, in a perfect layer that left its fragments no free site, and 3 more layers gave no value. The 10 chances that a precursor reacts at a collision were 4.2 decades off, too high in 8, which misses, and is no better than guessing one value for all (rev-vdW-DF2 was 4.0 decades off, too high in 8, and misses). About half of those references are our estimates from the dose that saturates a face, whereas the calculation is for its best site. The 12 chances that H₂ or CH₄ reacts at a collision with a metal were 1.6 decades off, too high in 12, which passes (rev-vdW-DF2 was 1.0 decades off, too high in 10, and passes). The 43 full layers' densities were 27% off, which misses. On metals the outcome was right for 42 of 43 molecules that react on heating, and 18 of 27 that leave whole, which misses. Another 5 of its slowest cases hadn't ended. No rate was checked for a precursor of Mo, Ru or Hf, on a native oxide, or for any precursor on a layer.", "The layer is one packing in a small periodic cell, on an ideal slab, and a missing molecule repeats in every cell. A real layer has a range of gaps, and boundaries and dirt, and can spread aside to make room. A co-reactant can also change it, as by hydrolysing a silane's remaining ligands. So these numbers don't say whether a real film grows. No barrier in a layer has been checked against a measurement.", "Forty cases on layers were searched again, from another seed and with twice the effort. In r²SCAN+rVV10, 76 bound states moved by 0.06 eV on average (5% of the binding), and three were lower by 0.2 to 0.9 eV. 126 reactions' tops moved by 0.15 eV (13% of their mean distance from the gas's level): 12 were lower by 0.2 to 1.3 eV, and 14 higher by 0.2 to 1.0. So the fastest rate at 250 °C moved over a hundredfold on 17 of 75 faces. Both searches share their potentials and their rules for sites, and can miss the same path.", "Outside the rates, energies are electronic ones, extrapolated to no smearing, with no zero-point, thermal or entropy terms and no spin–orbit coupling. They hold for this slab and coverage, and the slab's size wasn't varied for this case.", "These are calculated steps on ideal slabs, and no forecast of whether or where a film grows, even where the methods agree. A rule that we built on such steps called 22 of 50 published cases of selective deposition rightly (44%), where always saying “no selectivity” gets 25."], "on_the_full_layer": {"the_layer_alone": {"room_above_the_roomiest_site_Å": 3.4, "work_function_eV": 2.37, "dipole_e_Å": 0.15}, "binding": {"value": {"quantity": "adsorption energy of the whole precursor, which is negative where it binds", "eV": {"r²SCAN+rVV10": -5.83, "optB88-vdW": -5.0, "rev-vdW-DF2": -4.72}, "agreement": "The slab's 3 methods with dispersion agree on the sign, and span 1.11 eV, or 19% of r²SCAN+rVV10's value."}, "held_by": "bonding of its O to the face's Ti, bonding of its O to an inhibitor's Si, bonding of its Cl to the face's Ti and bonding of its Mo to the face's N", "shortest_distances_Å": {"its Cl to the face's Ti": 2.43, "its O to an inhibitor's Si": 1.81, "its O to the face's Ti": 1.9}, "height_of_its_Mo_above_the_undisturbed_layer's_highest_heavy_atom_Å": -0.8, "bader_charge_of_the_bound_molecule_e": -2.31}, "reactions": [{"sort": "scission of its Mo–Cl bond", "equation": "MoOCl₄ → MoOCl₃* + Cl*", "outcome": "DFT converged a saddle, which in the learned potential leads from the whole precursor to the products. On the way in between the inhibitors, the potential found no hump that lay above both its own top of the reaction and a level 1.1 eV under the gas.", "values": [{"quantity": "energy of the saddle, from the layer and the gas apart", "eV": {"r²SCAN+rVV10": -4.87, "optB88-vdW": -4.19, "rev-vdW-DF2": -3.85}, "agreement": "The slab's 3 methods with dispersion agree on the sign, and span 1.02 eV, or 21% of r²SCAN+rVV10's value."}, {"quantity": "barrier, from the bound precursor to the saddle", "eV": {"r²SCAN+rVV10": 0.96, "optB88-vdW": 0.81, "rev-vdW-DF2": 0.87}, "agreement": "The slab's 3 methods with dispersion span 0.15 eV, or 16% of r²SCAN+rVV10's value."}, {"quantity": "that top less the same reaction's on the clean face, each from its own reactants apart, in its own cell and at its own best site, which needn't be the same one", "eV": {"r²SCAN+rVV10": 0.59, "optB88-vdW": 0.57, "rev-vdW-DF2": 0.62}, "agreement": "The slab's 3 methods with dispersion agree on the sign, and span 0.05 eV, or 8% of r²SCAN+rVV10's value."}, {"quantity": "reaction energy with all the products on the surface, from the layer and the gas apart", "eV": {"r²SCAN+rVV10": -4.91, "optB88-vdW": -4.2, "rev-vdW-DF2": -3.87}, "agreement": "The slab's 3 methods with dispersion agree on the sign, and span 1.04 eV, or 21% of r²SCAN+rVV10's value."}], "states": [{"state": "the reaction's top", "energy_eV": -4.87, "lengths_Å": {"Mo215–Cl217": 3.68, "Cl217–Ti135": 2.84}, "height_of_its_Mo_above_the_undisturbed_layer's_highest_heavy_atom_Å": -0.8, "bonded_neighbours_Å": {"Ti135": "N147 2.11, N153 2.12, N141 2.15, N152 2.17, N115 2.17, Cl217 2.84", "Mo215": "O216 1.96, N147 2.17, Cl220 2.35, Cl219 2.41, Cl218 2.43", "Cl217": "Ti136 2.54, Ti135 2.84"}, "bader_charges_e": {"Ti135": 1.78, "Mo215": 1.44, "Cl217": -0.7}, "moments_muB": {"cell": 0.86, "Ti135": -0.11, "Mo215": 1.06, "Cl217": 0.0}, "work_function_eV": 3.52, "dipole_e_Å": -1.0}, {"state": "the products on the surface", "energy_eV": -4.91, "lengths_Å": {"Mo215–Cl217": 4.24, "Cl217–Ti135": 3.39}, "height_of_its_Mo_above_the_undisturbed_layer's_highest_heavy_atom_Å": -0.9, "bonded_neighbours_Å": {"Ti135": "N115 2.07, N147 2.10, N141 2.12, N153 2.13, N152 2.14", "Mo215": "O216 1.97, N147 2.14, Cl220 2.34, Cl219 2.41, Cl218 2.43", "Cl217": "Ti136 2.40"}, "bader_charges_e": {"Ti135": 1.79, "Mo215": 1.42, "Cl217": -0.69}, "moments_muB": {"cell": 0.87, "Ti135": -0.07, "Mo215": 1.03, "Cl217": 0.0}, "work_function_eV": 3.5, "dipole_e_Å": -0.98}], "positions_Å": {"the reaction's top": "N115 4.00 5.35 10.29; Ti128 0.07 6.62 12.54; Ti129 2.69 8.08 12.36; Ti134 1.39 3.97 12.41; Ti135 4.03 5.38 12.46; Ti136 6.64 6.64 12.33; N141 6.04 4.63 12.22; N147 2.02 6.02 12.34; N152 3.38 3.31 12.31; N153 4.66 7.39 12.26; Mo215 2.07 5.80 14.49; O216 0.21 6.38 14.33; Cl217 5.74 6.04 14.63; Cl218 1.39 3.48 14.80; Cl219 2.53 8.14 14.79; Cl220 2.88 5.56 16.69"}}], "not_searched": ["No further reaction was searched, since in the learned potential the precursor reacts freely with the face itself."], "note_on_the_rates": "The bound precursor hardly leaves at these temperatures, so its metal is taken up however slowly it then reacts.", "rates": {"celsius": [250, 400, 550], "gas_pressure_Pa": 10, "log10_collisions_with_a_site_per_second": [4.2, 4.1, 4.1], "the_whole_molecule": {"vibrations": "estimated", "entropy_of_adsorption_J_per_mol_K_at_400_C_and_1_bar": -211, "desorption": {"log10_prefactor_per_second_at_400_C": 18.9, "arrhenius_activation_energy_eV_at_400_C": {"r²SCAN+rVV10": 5.75, "rev-vdW-DF2": 4.64, "optB88-vdW": 4.92}, "log10_rate_constant_per_second": {"r²SCAN+rVV10": [-36.5, -24.1, -16.3], "rev-vdW-DF2": [-25.9, -15.9, -9.5], "optB88-vdW": [-28.5, -17.9, -11.2], "spread": [10.6, 8.2, 6.8]}}, "log10_share_of_sites_taken_if_it_did_not_react": {"r²SCAN+rVV10": [0.0, 0.0, 0.0], "rev-vdW-DF2": [0.0, 0.0, 0.0], "optB88-vdW": [0.0, 0.0, 0.0], "spread": [0.0, 0.0, 0.0]}}, "reactions": [{"equation": "MoOCl₄ → MoOCl₃* + Cl*", "note": "By r²SCAN+rVV10 at 250 °C its product mostly falls back, so its rate rests on the assumed further step, and would be higher if that is quicker.", "vibrations": "from the clean face and estimated", "over_its_transition_state_from_the_bound_molecule": {"log10_prefactor_per_second_at_400_C": 13.2, "arrhenius_activation_energy_eV_at_400_C": {"r²SCAN+rVV10": 1.02, "rev-vdW-DF2": 0.93, "optB88-vdW": 0.86}, "log10_rate_constant_per_second": {"r²SCAN+rVV10": [3.4, 5.6, 7.0], "rev-vdW-DF2": [4.3, 6.2, 7.5], "optB88-vdW": [4.9, 6.7, 7.9], "spread": [1.5, 1.1, 0.9]}}, "log10_reverse_rate_constant_per_second": {"r²SCAN+rVV10": [12.2, 12.3, 12.4], "rev-vdW-DF2": [12.4, 12.5, 12.5], "optB88-vdW": [12.6, 12.6, 12.6], "spread": [0.4, 0.3, 0.2]}, "log10_rate_of_first_reaching_its_product_per_site_per_second": {"r²SCAN+rVV10": [3.3, 4.1, 4.1], "rev-vdW-DF2": [3.9, 4.1, 4.1], "optB88-vdW": [4.1, 4.1, 4.1], "spread": [0.8, 0.0, 0.0]}, "log10_rate_per_site_per_second": {"r²SCAN+rVV10": [-8.8, -6.7, -5.4], "rev-vdW-DF2": [-8.2, -6.2, -5.0], "optB88-vdW": [-7.7, -5.9, -4.7], "spread": [1.1, 0.8, 0.7]}}]}}, "on_the_layer_with_one_molecule_missing": {"doubts": ["Some of these results are doubtful; see the notes after them."], "the_layer_alone": {"room_above_the_roomiest_site_Å": 6.0, "work_function_eV": 2.56, "dipole_e_Å": -0.02}, "binding": {"doubts": ["Some of these results are doubtful; see the notes after them."], "value": {"quantity": "adsorption energy of the whole precursor, which is negative where it binds", "eV": {"r²SCAN+rVV10": -6.59, "optB88-vdW": -5.78, "rev-vdW-DF2": -5.45}, "agreement": "The slab's 3 methods with dispersion agree on the sign, and span 1.14 eV, or 17% of r²SCAN+rVV10's value."}, "held_by": "bonding of its O to the face's Ti, bonding of its Cl to the face's Ti and bonding of its Mo to the face's N", "shortest_distances_Å": {"its Cl to the face's Ti": 2.43, "its O to the face's Ti": 1.77}, "height_of_its_Mo_above_the_undisturbed_layer's_highest_heavy_atom_Å": -0.7, "bader_charge_of_the_bound_molecule_e": -1.89, "notes": ["optB88-vdW's values are less sure, since the program warned of the bound precursor and the layer alone (density in vacuum).", "rev-vdW-DF2's values are less sure, since the program warned of the bound precursor and the layer alone (density in vacuum)."], "notes_on_the_results": {"doubts": ["The program warned of the electronic state or energy of the bound precursor (density in vacuum)."]}}, "reactions": [{"sort": "scission of its Mo–Cl bond", "equation": "MoOCl₄ → MoOCl₃* + Cl*", "outcome": "Its products didn't keep their bonds as DFT relaxed them."}], "not_searched": ["No further reaction was searched, since in the learned potential the precursor reacts freely with the face itself."], "note_on_the_rates": "The bound precursor hardly leaves at these temperatures, so its metal is taken up however slowly it then reacts.", "rates": {"celsius": [250, 400, 550], "gas_pressure_Pa": 10, "log10_collisions_with_a_site_per_second": [4.2, 4.1, 4.1], "the_whole_molecule": {"vibrations": "estimated", "entropy_of_adsorption_J_per_mol_K_at_400_C_and_1_bar": -211, "desorption": {"log10_prefactor_per_second_at_400_C": 18.9, "arrhenius_activation_energy_eV_at_400_C": {"r²SCAN+rVV10": 6.51, "rev-vdW-DF2": 5.37, "optB88-vdW": 5.7}, "log10_rate_constant_per_second": {"r²SCAN+rVV10": [-43.9, -29.9, -21.0], "rev-vdW-DF2": [-32.9, -21.3, -14.0], "optB88-vdW": [-36.0, -23.8, -16.0], "spread": [11.0, 8.6, 7.0]}}, "log10_share_of_sites_taken_if_it_did_not_react": {"r²SCAN+rVV10": [0.0, 0.0, 0.0], "rev-vdW-DF2": [0.0, 0.0, 0.0], "optB88-vdW": [0.0, 0.0, 0.0], "spread": [0.0, 0.0, 0.0]}}}, "notes_on_the_results": {"doubts": ["The program warned of the electronic state or energy of the layer alone (density in vacuum).", "No reaction with lasting products was found, which doesn't show that there is none."]}}, "run_times": ["annealing of the layer with the learned potential PET-MAD and D3(BJ), 2 runs (187 to 214 atoms): 506 to 671 s each on 16 vCPUs (AMD EPYC).", "search for the precursor's poses on the layer with the learned potential PET-MAD and D3(BJ), 2 runs (193 to 220 atoms): 713 to 915 s each on 16 vCPUs (Intel Xeon).", "search for the precursor's reaction in the layer with the learned potential PET-MAD and D3(BJ), 2 runs (193 to 220 atoms): 2,310 to 3,360 s each on 16 vCPUs (Intel Xeon).", "r²SCAN+rVV10 relaxation of a molecule in the DFT code, with the learned potential PET-MAD choosing the steps (6 atoms): 19 s on 8 vCPUs (AMD EPYC).", "r²SCAN+rVV10 single point of a molecule in the DFT code, with a search for lower electronic states (6 atoms): 23 s on 8 vCPUs (AMD EPYC).", "r²SCAN+rVV10 relaxation, with the learned potential PET-MAD choosing the steps, 7 runs (187 to 220 atoms): 135 to 999 s each on 16 vCPUs (AMD EPYC, Intel Xeon).", "anneals by molecular dynamics, and relaxations with a learned potential, and not DFT, 3 runs (193 to 220 atoms): 133 to 198 s each on one shared H100.", "r²SCAN+rVV10 single point, with a search for lower electronic states, 6 runs (187 to 220 atoms): 1,082 to 1,892 s each on 16 vCPUs (AMD EPYC, Intel Xeon).", "r²SCAN+rVV10 relaxation, with the learned potential PET-MAD choosing the steps, 3 runs (193 to 220 atoms): 647 to 1,683 s each on 32 vCPUs (AMD EPYC, Intel Xeon).", "r²SCAN+rVV10 single point, with a search for lower electronic states, 4 runs (193 to 220 atoms): 350 to 1,508 s each on 32 vCPUs (AMD EPYC, Intel Xeon).", "r²SCAN+rVV10 search for a saddle in the DFT code, with the learned potential PET-MAD choosing the steps (220 atoms): 1,829 s on 16 vCPUs (Intel Xeon).", "r²SCAN+rVV10 search for a saddle in the DFT code, with the learned potential PET-MAD choosing the steps (220 atoms): 623 s on 32 vCPUs (AMD EPYC).", "rev-vdW-DF2 single point, with a search for lower electronic states, 2 runs (187 to 214 atoms): 429 to 599 s each on 16 vCPUs (AMD EPYC).", "optB88-vdW single point, with a search for lower electronic states, 2 runs (187 to 214 atoms): 682 to 1,236 s each on 16 vCPUs (AMD EPYC, Intel Xeon).", "rev-vdW-DF2 single point of a molecule in the DFT code, with a search for lower electronic states (6 atoms): 56 s on 8 vCPUs (Intel Xeon).", "optB88-vdW single point of a molecule in the DFT code, with a search for lower electronic states (6 atoms): 19 s on 8 vCPUs (AMD EPYC).", "rev-vdW-DF2 single point, with a search for lower electronic states, 4 runs (193 to 220 atoms): 209 to 659 s each on 32 vCPUs (AMD EPYC, Intel Xeon).", "optB88-vdW single point, with a search for lower electronic states, 4 runs (193 to 220 atoms): 214 to 634 s each on 32 vCPUs (AMD EPYC, Intel Xeon)."]}